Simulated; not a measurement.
{"formula": "Pa2MoO6", "space_group": "I4/mmm", "property": "magnetic ground state among collinear orders", "method": {"name": "r²SCAN", "program": "dft", "known_error": "On compounds of Ce, Yb and the actinides in our tests, it told rightly whether a magnet has a net moment or is an antiferromagnet in 29 of 41, and gave moments to 30 of 43 that have no magnetic order. Its competing phases and elements may have used any of our builds. Put on one zero, their energies agreed within 0.13 meV per atom in nine of ten, but about one magnetic run in fifty ended in another state."}, "notes": ["The values leave out spin–orbit coupling.", "Few compounds of Pa have been made, so a missing competing phase is likelier than usual.", "The ground state's two gaps alone don't show whether spin–orbit coupling has inverted the bands.", "Where empty 5f levels set the gap, that in r²SCAN can be far narrower than a hybrid functional's, and we haven't tested it against measurement."], "values": {"magnetic_order": "none", "kind_of_order_is_decided_in_this_method": true, "net_moment_μB_per_formula_unit": 0.0}, "structure": {"cell": {"a": 3.783, "c": 15.338}, "sites": [["Pa", "4e", 0, 0, 0.3435], ["Mo", "2a", 0, 0, 0], ["O", "4d", 0, 0.5, 0.25], ["O", "8g", 0, 0.5, 0.079]], "relaxed_in": "r²SCAN", "starting_structure": "a calculated one from the Alexandria database"}, "ground_state": {"method": "r²SCAN", "program": "dft", "energy_above_hull_meV_per_atom": 169}, "notes_on_the_results": {"notes": ["No lower state came from starting with parallel or opposed spins. The first, coarse run had moments, which died in the relaxation."]}}